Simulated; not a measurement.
{"formula": "TlHgAsS3", "space_group": "Cmce", "property": "relaxed structure and formation energy", "method": {"name": "r²SCAN+rVV10", "program": "our DFT code", "known_error": "On compounds with a large volume per atom in our tests, it missed measured formation enthalpies by 0.06 eV per atom and volumes by 1.7% on average. Its competing phases and elements may have used any of our builds. Put on one zero, their energies agreed within 0.13 meV per atom in nine of ten, but about one magnetic run in fifty ended in another state."}, "notes": ["The values with spin–orbit coupling rest on a further run, with no atom moved. All the others leave it out. In our tests on six compounds, our DFT code and VASP differed by 0.01 eV per atom on average in the coupling's effect on the formation energy.", "The hull is built from a list of measured and predicted phases of these elements, in the same method. Most of those were relaxed by a learned potential and then loosely by DFT, which in a few left the potential's cell as it was.", "Without spin–orbit coupling, which lowers free atoms of Tl, Pb, Bi and Po, the cohesive energy is too high.", "A label such as S1 counts that element's sites, in the structure's order.", "The gap in r²SCAN+rVV10 is typically 20 to 30% too narrow, by our tests."], "caution": "Some of these results are doubtful; see the notes after them.", "structure": {"cell": {"a": 8.156, "b": 9.096, "c": 16.223}, "sites": [["Tl", "8f", 0, 0.1627, 0.0498], ["Hg", "8e", 0.25, 0.3313, 0.25], ["As", "8f", 0, 0.0768, 0.3917], ["S", "8f", 0, 0.1403, 0.2591], ["S", "16g", 0.2191, 0.0774, 0.606]], "relaxed_in": "r²SCAN+rVV10", "before_relaxation": {"source": "a measured one from the Crystallography Open Database", "space_group": "Cmce", "cell": {"a": 8.123, "b": 9.135, "c": 16.188}, "sites": [["Tl", "8f", 0, 0.1633, 0.0496], ["Hg", "8e", 0.25, 0.3292, 0.25], ["As", "8f", 0, 0.0752, 0.3916], ["S", "8f", 0, 0.1429, 0.2592], ["S", "16g", 0.2183, 0.0771, 0.6083]]}}, "values": {"formation_energy_eV_per_atom": -0.297, "energy_above_hull_meV_per_atom": 1, "cohesive_energy_eV_per_atom": 2.86, "band_gap_eV": 1.52, "gap_is_direct": false, "least_direct_gap_eV": 1.92, "density_g_per_cm3": 6.36, "volume_Å3_per_atom": 25.07, "magnetic_order": "none", "formation_energy_with_spin_orbit_eV_per_atom": -0.275, "band_gap_with_spin_orbit_eV": 1.49, "least_direct_gap_with_spin_orbit_eV": 1.87, "dimensions_of_bonding": 3, "is_polar": false, "nearest_neighbours_Å": {"As–S": 2.23, "Hg–S": 2.49, "Tl–S": 3.1}, "neighbours": {"Tl": "7 S at 3.10 to 3.50 Å, 1 Tl at 3.37 Å and 1 As at 3.49 Å [1 more As at 3.88 Å]", "Hg": "4 S (2 at 2.49 and 2 at 2.68 Å) [HgS₄, with angles of 99, 101, 104 and 141°]", "As": "3 S (1 at 2.23 and 2 at 2.27 Å) and 1 Tl at 3.49 Å", "S1": "1 As at 2.23 Å, 2 Hg at 2.68 Å and 1 Tl at 3.40 Å", "S2": "1 As at 2.27 Å, 1 Hg at 2.49 Å (As–S–Hg 106°) and 3 Tl (1 at 3.10, 1 at 3.29 and 1 at 3.50 Å)"}, "lowest_mixture_of_other_formulas": [{"formula": "TlAsS2", "space_group": "P2_1/c", "share_of_atoms": 0.667, "formation_energy_eV_per_atom": -0.327, "structure_is_from": "the Materials Project"}, {"formula": "HgS", "space_group": "P3_221", "share_of_atoms": 0.333, "formation_energy_eV_per_atom": -0.242, "structure_is_from": "the Materials Project"}], "energy_above_that_mixture_meV_per_atom": 1}, "measured": ["Measured at an unlisted temperature: a = 8.123 Å, b = 9.135 Å and c = 16.188 Å (Brown and Dickson, Zeitschrift für Kristallographie, 1976; COD 9008259). The relaxed volume is 0.2% larger. In the measured cell, the relaxed fractional coordinates put every atom within 0.04 Å of its measured place.", "Measured on TlHgAsS3 (christite, P21/c): density 6.37 g/cm³ (X-ray cell).", "Measured on TlHgAsS3 (christite, P21/c): density 6.2 g/cm³ (directly measured, synthetic sample).", "Measured on HgTlAsS3 (christite, P21/c): density 6.37 g/cm³ (calculated from the unit cell, X-ray).", "Measured: volume 25.02 Å³/atom (diffraction)."], "notes_on_the_results": {"notes": ["DFT reaches this structure both by itself and after a learned potential has taken the relaxation's first steps. No distortion of lower symmetry was looked for, except any that an order of spins or orbitals brings, so the crystal may be unstable against one.", "Through its 7 S, Tl shares a face with 1 Tl, edges with 2 Tl, 2 Hg and 1 As, and corners with 4 Tl, 4 Hg and 5 As. Through its 4 S, Hg shares edges with 2 Tl, and corners with 4 Tl, 2 Hg (Hg–S–Hg 99°) and 4 As. Through its 3 S, As shares an edge with 1 Tl, and corners with 5 Tl and 4 Hg.", "The formation energy is relative to hcp Tl, solid Hg, grey As and orthorhombic S₈.", "Learned potentials relaxed some other structures of this formula and put them higher, and DFT didn't calculate them, so one may still be lower.", "No moments survive from a start with parallel spins.", "The band gap is indirect, from a point near k = (0, 1, 0.17) to Γ. The least direct gap lies at a point near k = (0, 0.47, 0). Here k is in the reciprocal axes of the conventional cell."]}, "run_times": {"relaxation_and_ground_state": ["Our DFT code, r²SCAN+rVV10 single point (24 atoms, 16 k-points, spin-polarised): 12 s on 16 vCPUs (AMD EPYC).", "Our DFT code, r²SCAN+rVV10 single point, 2 runs (24 atoms, 16 k-points): 32 s (spin-polarised) and 32 s on 4 vCPUs (AMD EPYC).", "Our DFT code, r²SCAN+rVV10 relaxation, 4 runs (24 atoms): from 12 s (16 k-points, 3 steps) to 25 s (16 k-points, 11 steps) on 16 vCPUs (AMD EPYC), summing to 73 s.", "Our DFT code, r²SCAN+rVV10 single point with band energies, 4 runs (24 atoms, 16 k-points): from 10 s (bands at 10 k-points) to 21 s (bands at 24 k-points) on 16 vCPUs (AMD EPYC), summing to 63 s.", "Our DFT code, r²SCAN+rVV10+SOC single point with band energies (24 atoms, 16 k-points, bands at 14 k-points): 34 s on 16 vCPUs (AMD EPYC).", "Together these used 53 vCPU-minutes."]}}